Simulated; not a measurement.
{"formula": "TlYI4", "space_group": "C2/m", "property": "orbital make-up of the electronic states", "method": {"name": "r²SCAN+rVV10, with Löwdin's projections of the states", "program": "our DFT code", "known_error": "In our tests on 61 crystals, our DFT code and VASP agreed within 0.05 eV on a centre and 1 point on a share nine times in ten, but another choice of orbitals often changes a share by 10 to 60% of itself, and typically moves a centre by 0.1 eV, or by 0.3 for an early metal's d and 0.7 for a metal's p."}, "notes": ["Our DFT code projects the states on free atoms' orbitals, made orthogonal by Löwdin's method, and our own script averages over energy, so counts and shares are approximate.", "A shell's centre is the mean energy of the middle 80% of its filled states, over all its element's atoms, and its marks are the means around their 10% and 90% points. Its count includes its share of the bonds, so a formally empty shell has one too.", "Energies are from the valence-band top, and states are counted down to −17 eV. A shell may have gaps between its marks, so its centre is a mean and needn't be a level. Weight in a distant band can pull a mark far out, and the centre too.", "The shares of the highest filled and the lowest empty state are means over any states that are degenerate with them. Those within 0.3 eV can differ, since a flatter band nearby can outweigh that state.", "The rest of the states lies in shells that aren't named, such as most elements' outer s, or in no orbital, as between the atoms. Most metals' empty p shells aren't projected on, so their neighbours' counts and shares take in part of that weight.", "The d shell of Y is wide enough to take in part of the neighbours' states, so its weight in the filled states can be too high.", "These states are calculated without spin–orbit coupling, which would split I 5p and Tl 6p.", "The remaining notes are on the crystal's structure and ground state.", "The gap of a halide in r²SCAN+rVV10 is typically 25 to 35% too narrow, by our tests.", "With spin–orbit coupling a gap in r²SCAN+rVV10 is usually too narrow, so it needn't be nearer the real one than the gap without."], "structure": {"cell": {"a": 13.949, "b": 4.427, "c": 8.564, "beta": 103.54}, "sites": [["Tl", "2a", 0, 0, 0], ["Y", "2d", 0, 0.5, 0.5], ["I", "4i", 0.1259, 0, 0.4002], ["I", "4i", 0.3652, 0, 0.1732]], "relaxed_in": "r²SCAN+rVV10", "starting_structure": "a calculated one from the Alexandria database"}, "values": {"filled_shells": {"Tl 6s": {"electrons_per_atom": 2.0, "centre_eV": -4.13, "lower_mark_eV": -5.1, "upper_mark_eV": -0.6}, "Tl 6p": {"electrons_per_atom": 0.9, "centre_eV": null, "lower_mark_eV": null, "upper_mark_eV": -1.2}, "Y 4d": {"electrons_per_atom": 1.8, "centre_eV": null, "lower_mark_eV": null, "upper_mark_eV": -1.2}, "I 5p": {"electrons_per_atom": 5.3, "centre_eV": -1.98, "lower_mark_eV": -3.3, "upper_mark_eV": -0.8}}, "shares_within_0.3_eV_of_the_valence_band_top_percent": {"I 5p": 76, "Tl 6s": 20, "Y 4d": 3, "the rest": 1}, "shares_within_0.3_eV_of_the_conduction_band_bottom_percent": {"Y 4d": 86, "I 5p": 6, "the rest": 8}, "shares_of_the_highest_filled_state_percent": {"I 5p": 79, "Tl 6s": 20, "the rest": 1}, "shares_of_the_lowest_empty_state_percent": {"Y 4d": 87, "I 5p": 4, "Tl 6p": 1, "the rest": 8}}, "ground_state": {"method": "r²SCAN+rVV10", "program": "our DFT code", "energy_above_hull_meV_per_atom": 43, "magnetic_order": "none"}, "notes_on_the_results": {"notes": ["Part of Tl 6p lies far down, among the s bands, which pull its lower mark down to −12.0 eV, and can pull its centre too, which comes out at −3.74 eV, so neither is given as a value.", "Part of Y 4d lies far down, among the s bands, which pull its lower mark down to −10.4 eV, and can pull its centre too, which comes out at −3.02 eV, so neither is given as a value."]}, "run_times": {"this_property": ["Our DFT code, r²SCAN+rVV10 single point with density of states (6 atoms, 108 k-points, 1,183-point k-mesh for the density of states): 44 s on 16 vCPUs (Intel Xeon)."]}}